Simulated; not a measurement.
{"formula": "P2Se5", "space_group": "P2_1/c", "property": "relaxed structure and ground state", "method": {"name": "r²SCAN", "program": "dft", "in_general": "The crystal is relaxed with density functional theory in a plane-wave PAW code, using r²SCAN, a meta-GGA functional, with spin. DFT starts from a learned potential's guess (PET-MAD or PET-OMat) where that lies near the starting structure, and from the starting structure too where the guess goes far. A few collinear magnetic orders are tried wherever a moment survives, and the relaxation keeps the starting symmetry unless such an order lowers it. All this is at 0 K, for perfectly ordered crystals, without zero-point energy, spin–orbit coupling, a Hubbard U or long-range dispersion forces."}, "values": {"volume_Å3_per_atom": 29.14, "density_g_per_cm3": 3.72, "formation_energy_eV_per_atom": -0.039, "cohesive_energy_eV_per_atom": 2.81, "band_gap_eV": 1.53, "least_direct_gap_eV": 1.53, "magnetic_order": "none"}, "structure": {"cell": {"a": 7.073, "b": 21.166, "c": 5.976, "beta": 114.21}, "sites": [["P", "4e", 0.2195, 0.0493, 0.2996], ["P", "4e", 0.2255, 0.1657, 0.6881], ["Se", "4e", 0.0559, 0.6895, 0.1558], ["Se", "4e", 0.065, 0.6048, 0.4301], ["Se", "4e", 0.2257, 0.0587, 0.6791], ["Se", "4e", 0.4972, 0.6889, 0.8903], ["Se", "4e", 0.4974, 0.6044, 0.1623]], "relaxed_in": "r²SCAN", "starting_structure": "a measured one from the Crystallography Open Database", "before_relaxation": {"space_group": "P2_1/c", "cell": {"a": 6.944, "b": 20.42, "c": 5.836, "beta": 114.15}, "sites": [["P", "4e", 0.2165, 0.0462, 0.2966], ["P", "4e", 0.2263, 0.1668, 0.6957], ["Se", "4e", 0.0584, 0.6918, 0.1571], ["Se", "4e", 0.0705, 0.6048, 0.4359], ["Se", "4e", 0.2267, 0.0569, 0.6822], ["Se", "4e", 0.495, 0.6908, 0.8925], ["Se", "4e", 0.4959, 0.6034, 0.1653]]}}, "measured": ["Measured at 295 K: a = 6.944 Å, b = 20.420 Å, c = 5.836 Å and β = 114.15° (Blachnik et al., Acta Crystallographica C, 1994; COD 2009739). The relaxed volume is 8.1% larger. In the measured cell, the relaxed fractional coordinates put every atom within 0.07 Å of its measured place."], "notes_on_the_results": {"notes": ["Relaxed P₂Se₅: space group P2_1/c, 28 atoms in the primitive cell, 29.14 Å³ per atom, 3.72 g/cm³", "Neighbours: P1 and P2 have 3 Se at 2.25 to 2.27 Å. Se1, Se2, Se4 and Se5 have 1 P at 2.25 Å and 1 Se at 2.41 to 2.42 Å (P–Se–Se 102 to 103°). Se3 has 2 P at 2.26 and 2.27 Å (96° apart).", "The strongest bonds, judged by their lengths, form separate P₂Se₅ groups, and the shortest contact between those is Se–Se at 3.59 Å.", "Formation energy: −0.039 eV per atom, from black P (space group Cmce; measured enthalpies usually start from red P or else from white P, which lies higher) and trigonal Se (space group P3_121).", "Magnetism: no moments survive from a start with parallel spins.", "Band gap (r²SCAN): 1.53 eV, direct, at a point near k = (0.06, 0.01, −0.46). Here k is in the reciprocal axes of the conventional cell."]}, "run_times": {"this_calculation": ["r²SCAN single point (28 atoms, 12 k-points, spin-polarised): 28 s on 16 vCPUs (Intel Xeon).", "r²SCAN relaxation, 2 runs (28 atoms): 33 s (12 k-points, 10 steps) and 67 s (54 k-points, 2 steps) on 16 vCPUs (AMD EPYC).", "r²SCAN single point with band energies, 4 runs (28 atoms, 16 k-points): from 17 s (bands at 37 k-points) to 49 s (bands at 53 k-points) on 16 vCPUs, summing to 2.4 min.", "Together these used 72 vCPU-minutes."]}}